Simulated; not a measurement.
{"what": "the Ge 2p and O 1s XPS lines at a defect", "defect": "a dangling bond on Ge, backed by three Si", "place": "0.6 Å into the Si₀.₇₅Ge₀.₂₅ from interface 2, relaxed Si₀.₇₅Ge₀.₂₅(001) under SiO₂", "stack": "SiO₂ on relaxed Si₀.₇₅Ge₀.₂₅(001)", "series": ["XPS lines: the dangling bond left at site 109 in a stack of SiO₂ on relaxed Si₀.₅Ge₀.₅(001), and in stacks of the same bonding, by the channel's share of Ge", "XPS lines: the dangling bonds of one stack, in a stack of SiO₂ on relaxed Si₀.₇₅Ge₀.₂₅(001)"], "model": "The clean cell has 212 atoms and is 11.0 × 11.0 Å in the plane. It repeats 18 Å of Si₀.₇₅Ge₀.₂₅ and 12 Å of amorphous SiO₂, with no vacuum. In the plane the Si₀.₇₅Ge₀.₂₅ has r²SCAN's lattice constant (a = 5.495 Å). The alloy is ordered, but its atoms that bond to the film's anions are all Si, and those that bear H are Ge. Its band edges are those of a 16-atom cell of another order, which in r²SCAN lay within 0.06 eV (about 10% of the gap) of the mean of six random 64-atom ones. The film is one small, fully bonded network of about 2.3 g/cm³, which stands in for the glass. The channel's atoms with one, two and three bonds to O number 5, 2 and 1 at interface 1, and 4, 3 and 2 at interface 2. The cell has the bonds of a model of SiO₂ on relaxed Si₀.₅Ge₀.₅(001). That is one of 48 networks that were annealed by switching bonds under a model of springs, with four H atoms on chosen sorts of site. The learned potential PET-MAD relaxed the lowest, and r²SCAN chose among eight for a low energy, a clean gap, a small field in the channel and a usual density. The cell was aged until 47 anneals and pushes with PET-MAD proposed nothing that r²SCAN put 0.01 eV lower. r²SCAN then relaxed its atoms and its period. A real interface has many local structures, and this is only one. The alloy's order has two planes of pure Si and two of half Ge in turn, which a trend with depth will follow.", "method": "XPS binding energies by ΔSCF in VASP 6.6.1, with plane waves to 420 eV and PAW potentials, in the screened hybrid HSE06, the meta-GGA r²SCAN and the GGA PBEsol, each self-consistent. A binding energy is the total energy with one core electron taken from one atom, less the ground state's, with the atoms held. The valence electrons relax about the hole. The hole is spherical and has no spin, and the other core electrons are frozen, so there are no multiplets, spin–orbit splittings, satellites or widths. The structures were relaxed beforehand in our DFT code's HSE06. The runs have the one k-point (¼, ¼, ¼). The electron leaves the cell, and the hole's periodic images are removed by this study's own solution of Komsa and Pasquarello's model, with the layers' calculated optical permittivities. That leaves a lone hole at its nearest interface, with the thick layer on each side going on for ever, and with any layer of under 8.5 Å between them as it is. No layer has free carriers. The defect has the lowest form that a search found near its site, from starts that were built by rule or proposed by learned potentials. It's named as it was built, and its bonds show what it became. Only a few of the added and near atoms have a hole. Most near ones were picked for a bond to an added atom or for the largest change of their potential in our DFT code, so they aren't typical. Each charge has the spin that a search for lower electronic states found in our DFT code, and keeps it with the hole. Of the charges that stayed at the defect, those given are up to three that HSE06 has lowest as the Fermi level crosses the gap of Si₀.₇₅Ge₀.₂₅, with the one at its top, and the neutral one of a bare O vacancy. None under −4 was tried, and those over +4 only for some impurities and added protons. The defect's own images are removed by that model too, with static permittivities, and its cell is lined up with the clean stack at the far atoms. The PAW files are Ge_d_GW, H, O and Si_GW. VASP's warning from BRMIX comes once, as a charged cell's run starts from neutral atoms' densities, and is harmless there. Where mixing didn't settle, a run went on by direct minimisation, and any error from FEXCP is that first try's.", "known_errors": "Against measurements, this study's HSE06 values (r²SCAN's at metals) were off on average by 0.32 eV (28.4%) in 55 shifts of atoms at interfaces or defects (with the right sign in 50 of the 51 of 0.3 eV or more), 0.33 eV (12.1%) in 16 shifts between layers (with the right sign in 16 of the 16 of 0.3 eV or more) and 0.42 eV (42% of a typical shift of 1 eV) in 38 lines counted from another element's or from a metal's Fermi level. Our marks are 25% with nine right signs in ten for each of the first two groups, and 0.5 eV for the third. By those, the first misses. Without GeO₂'s values, whose miss led us to change Ge's PAW file, the first group was 0.29 eV (26.6%) off, and the first misses. 49 more measured values have no calculated one. A measured peak's assignment to a bonding is itself often inferred, and some were measured on another shell, as Ga's and Ge's 3d. Of the shifts in the first two groups, Ge's 5 were 0.70 eV (39%) off, too small; O's 12 were 0.50 eV (32.1%) off. As a test of the frozen core, HSE06's shifts between gas molecules were set against all-electron ΔSCF in PySCF: Ge 2p was, on average over 4 shifts, 0.04 eV (1%) too large; O 1s was, on average over 15 shifts, 0.02 eV (1%) off. In r²SCAN, a cell of twice the area moved six shifts in three clean stacks by up to 0.04 eV (4% of a shift of 1 eV), and a 4 × 4 mesh of k-points by up to 0.01. A shift between two layers includes this model's interface dipole. Its error can only be judged from the band offsets, which have the functional's own error too. Over this study's defects the size checks average 0.02, 0.03 and 0.07 eV at charges 0, ±1 and ±2 (about 9, 3 and 6% of the initial-state changes), though far-reaching forms have none. At ±3 and ±4, where few have one, the correction for the defect's images averages 0.4 eV (25%). No higher charge has one, so those are the least sure. ", "notes": ["An unpaired electron splits the lines of the atoms that it lies on, and the values are of the mean.", "No value is given where it wasn't run, as r²SCAN's hole had drawn electrons into an empty level. That is so in HSE06 for Ge3 in charge 0.", "No value is given where the hole pulls an empty level under the filled ones, and draws electrons into it, which sudden photoemission need not do. That is so in r²SCAN and PBEsol for Ge3 in charge 0, and in PBEsol for O172 in charge 0."], "conventions": "A shift is positive where the binding energy is higher, and counts from a layer's mean line in the clean stack: Ge 2p from that of the Si₀.₇₅Ge₀.₂₅ and O 1s from that of the amorphous SiO₂. A mean line is that of the layer's regular inner atoms, with their mean initial state and the mean screening of up to three of them. A shift's initial-state part is that of the core's Kohn–Sham level in the ground state, and its final-state part is the rest, which comes from how the hole is screened. Each binding energy is calculated as a difference from the same line in a gas, and put on an absolute scale by the measured O 1s at 539.9 eV in H₂O (as given in Huang, J. Chem. Theory Comput., 20, 7990, 2024). A shift uses no measured value. The valence edge of Si₀.₇₅Ge₀.₂₅ is its bulk's, at the layer's middle in the clean stack, in each functional's own bands, and a crystal's includes spin–orbit coupling. Its distance from this cell's last filled level is our DFT code's, with r²SCAN's for PBEsol. A measurement from the Fermi level is higher by that level's height over the edge. An IAO charge is an atom's charge in our DFT code's intrinsic atomic orbitals, in HSE06, without the hole. Atoms keep their numbers in the clean stack. A depth counts from the plane that divides two layers, which an interface's own atoms can lie on either side of. Both interfaces are relaxed Si₀.₇₅Ge₀.₂₅(001) under SiO₂. Added atoms follow the last. A change is an atom's binding energy with the defect, less its own in the clean stack. Places in Å count from the defect's centre, with z across the layers. A size check is what a cell of twice the area, relaxed again, would add to a line's initial-state part, going by the potential at that atom in our DFT code's HSE06. The values don't include it.", "mean_lines_of_the_clean_stack": [{"line": "Ge 2p", "layer": "Si₀.₇₅Ge₀.₂₅", "inner_atoms": 16, "of_which_a_hole_counts_in_the_mean": 1, "shift_eV": "the zero", "Ge 2p binding energy from the valence edge of Si₀.₇₅Ge₀.₂₅, less that of gaseous GeH₄ from the vacuum, eV": {"HSE06": -7.95, "r²SCAN": -7.83, "PBEsol": -7.59}, "standard_deviation_of_their_initial_state_shifts_in_PBEsol_eV": 0.03, "slope_of_the_layer's_initial_state_shifts_along_z_in_PBEsol_eV_per_nm": 0.02, "part of the line that is screening by the other layers, in the continuum model, eV": 0.03}, {"line": "O 1s", "layer": "amorphous SiO₂", "inner_atoms": 32, "of_which_a_hole_counts_in_the_mean": 3, "shift_eV": "the zero", "O 1s binding energy from the valence edge of Si₀.₇₅Ge₀.₂₅, eV": {"HSE06": 532.67, "r²SCAN": 532.96, "PBEsol": 533.11}, "standard_deviation_of_their_initial_state_shifts_in_PBEsol_eV": 0.12, "slope_of_the_layer's_initial_state_shifts_along_z_in_PBEsol_eV_per_nm": -0.06, "part of the line that is screening by the other layers, in the continuum model, eV": -0.21}], "the_same_atoms_in_the_clean_stack": [{"atom": "Ge3", "place": "0.6 Å into the Si₀.₇₅Ge₀.₂₅ from interface 2", "bonds_angstrom": {"H109": 1.524, "Si108": 2.324, "Si12": 2.397, "Si11": 2.428}, "iao_charge": -0.04, "Ge 2p shift, eV": {"HSE06": 0.25, "r²SCAN": 0.27, "PBEsol": 0.22}, "parts_of_PBEsol's_shift_eV": {"initial_state": -0.08, "final_state": 0.3}}, {"atom": "O172", "place": "1.3 Å into the amorphous SiO₂ from interface 2", "bonds_angstrom": {"Si136": 1.599, "Si108": 1.629}, "bond_angles_degrees": [133], "iao_charge": -0.91, "O 1s shift, eV": {"HSE06": -0.89, "r²SCAN": -0.89, "PBEsol": -0.89}, "parts_of_PBEsol's_shift_eV": {"initial_state": -0.2, "final_state": -0.69}}], "with_the_defect": [{"charge": "0", "net_spin_moment_mu_B": 1, "hirshfeld_spins_in_dft's_HSE06": {"Ge3": 0.59}, "Fermi levels at which our DFT code's HSE06 has it lowest of the charges that stayed at the defect, in eV over the valence edge of Si₀.₇₅Ge₀.₂₅ where that layer comes nearest, in a gap of 1.01 eV": [0.0, 0.31], "place": "0.6 Å into the Si₀.₇₅Ge₀.₂₅ from interface 2", "atoms_with_a_hole": [{"atom": "Ge3", "which": "0.0 Å from the defect's centre", "place": "0.6 Å into the Si₀.₇₅Ge₀.₂₅ from interface 2", "bonds_angstrom": {"Si108": 2.344, "Si12": 2.398, "Si11": 2.419}, "bond_angles_degrees": [98, 110, 112], "iao_charge": -0.09, "size_check_eV": 0.0}, {"atom": "O172", "which": "3.3 Å from the defect's centre", "place": "1.3 Å into the amorphous SiO₂ from interface 2", "bonds_angstrom": {"Si136": 1.6, "Si108": 1.628}, "bond_angles_degrees": [133], "iao_charge": -0.91, "O 1s shift, eV": {"HSE06": -0.92, "r²SCAN": -0.95}, "change_eV": {"HSE06": -0.04, "r²SCAN": -0.05}, "size_check_eV": 0.0}], "near_atoms_angstrom": {"Ge3": [0.0, 0.0, 0.0], "Si108": [-1.51, -1.0, -1.49], "Si12": [1.16, -1.62, 1.33], "Si11": [-1.62, 1.17, 1.37], "O163": [-2.1, -2.07, -0.44], "O172": [-2.71, 0.01, -1.92], "O200": [-1.19, 2.04, -2.34], "O211": [-1.14, -1.83, -2.84], "Si20": [2.49, -0.22, 2.67], "Si19": [-0.19, 2.5, 2.67], "Si136": [-2.74, 1.57, -2.31], "Si2": [2.97, -2.61, 0.15], "O111": [3.54, 1.77, -0.14], "O110": [1.78, 3.6, -0.17], "Si17": [-0.28, -2.99, 2.7], "Si8": [-2.85, 2.86, 0.23], "Si24": [-3.03, -0.18, 2.77]}, "PBEsol's initial-state changes of the near atoms' lines, with no hole, eV": {"Ge3 2p": 0.03, "Si108 2p": 0.01, "Si12 2p": 0.01, "Si11 2p": -0.02, "O163 1s": 0.04, "O172 1s": 0.01, "O200 1s": 0.0, "O211 1s": 0.0, "Si20 2p": -0.02, "Si19 2p": -0.02, "Si136 2p": 0.0, "Si2 2p": -0.01, "O111 1s": -0.01, "O110 1s": -0.02, "Si17 2p": 0.02, "Si8 2p": -0.01, "Si24 2p": 0.0}}, {"charge": "−1", "net_spin_moment_mu_B": 0, "Fermi levels at which our DFT code's HSE06 has it lowest of the charges that stayed at the defect, in eV over the valence edge of Si₀.₇₅Ge₀.₂₅ where that layer comes nearest, in a gap of 1.01 eV": [0.32, 1.01], "place": "0.4 Å into the Si₀.₇₅Ge₀.₂₅ from interface 2", "atoms_with_a_hole": [{"atom": "Ge3", "which": "0.0 Å from the defect's centre", "place": "0.4 Å into the Si₀.₇₅Ge₀.₂₅ from interface 2", "bonds_angstrom": {"Si108": 2.38, "Si12": 2.452, "Si11": 2.483}, "bond_angles_degrees": [87, 98, 98], "iao_charge": -0.33, "Ge 2p shift, eV": {"HSE06": -1.32, "r²SCAN": -1.3, "PBEsol": -1.15}, "parts_of_PBEsol's_shift_eV": {"initial_state": -1.32, "final_state": 0.17}, "change_eV": {"HSE06": -1.58, "r²SCAN": -1.57, "PBEsol": -1.37}, "parts_of_PBEsol's_change_eV": {"initial_state": -1.24, "final_state": -0.13}, "size_check_eV": 0.0}, {"atom": "O172", "which": "3.4 Å from the defect's centre", "place": "1.3 Å into the amorphous SiO₂ from interface 2", "bonds_angstrom": {"Si136": 1.592, "Si108": 1.655}, "bond_angles_degrees": [132], "iao_charge": -0.92, "O 1s shift, eV": {"HSE06": -1.66, "r²SCAN": -1.64, "PBEsol": -1.56}, "parts_of_PBEsol's_shift_eV": {"initial_state": -0.78, "final_state": -0.78}, "change_eV": {"HSE06": -0.78, "r²SCAN": -0.75, "PBEsol": -0.68}, "parts_of_PBEsol's_change_eV": {"initial_state": -0.58, "final_state": -0.1}, "size_check_eV": -0.02}], "near_atoms_angstrom": {"Ge3": [0.0, 0.0, 0.0], "Si108": [-1.67, -1.2, -1.19], "Si12": [0.79, -1.82, 1.43], "Si11": [-1.82, 0.84, 1.46], "O200": [-1.48, 1.83, -2.15], "O163": [-2.33, -2.32, -0.21], "O172": [-2.94, -0.24, -1.65], "O211": [-1.39, -2.05, -2.58], "Si20": [2.17, -0.5, 2.82], "Si19": [-0.48, 2.21, 2.83], "O111": [3.33, 1.55, 0.05], "O110": [1.53, 3.38, 0.02], "Si136": [-3.01, 1.29, -2.08], "Si2": [2.66, -2.85, 0.36], "Si15": [3.75, 0.65, 1.36], "Si8": [-3.11, 2.57, 0.45], "O177": [0.81, 2.08, -3.42]}, "PBEsol's initial-state changes of the near atoms' lines, with no hole, eV": {"Ge3 2p": -1.24, "Si108 2p": -0.66, "Si12 2p": -0.59, "Si11 2p": -0.54, "O200 1s": -0.38, "O163 1s": -0.53, "O172 1s": -0.58, "O211 1s": -0.62, "Si20 2p": -0.35, "Si19 2p": -0.34, "O111 1s": -0.33, "O110 1s": -0.32, "Si136 2p": -0.41, "Si2 2p": -0.34, "Si15 2p": -0.29, "Si8 2p": -0.37, "O177 1s": -0.29}}], "agreement_of_the_functionals_on_the_changes": {"margin": 0.1, "all methods": {"on_each_atom's_sign": {"agree": 2, "disagree": 0, "too_close_to_tell": 1}, "on_each_pair's_order": {"agree": 3, "disagree": 0}}, "r²SCAN against HSE06": {"on_each_atom's_sign": {"agree": 2, "disagree": 0, "too_close_to_tell": 1}, "on_each_pair's_order": {"agree": 3, "disagree": 0}, "mean_difference": 0.01, "mean_absolute_difference_as_percent_of_the_mean_size": 2.1, "mean_absolute_difference_in_changes_between_atoms_as_percent_of_their_mean_size": 2.6}, "PBEsol against HSE06": {"on_each_atom's_sign": {"agree": 2, "disagree": 0}, "on_each_pair's_order": {"agree": 1, "disagree": 0}, "mean_difference": 0.155, "mean_absolute_difference_as_percent_of_the_mean_size": 13.1, "mean_absolute_difference_in_changes_between_atoms_as_percent_of_their_mean_size": 13.7}}, "median minutes for one hole on 32 CPUs, with each functional starting from the last one's orbitals": {"PBEsol": 4.0, "r²SCAN": 4.5, "HSE06": 23.1}, "run_times": ["single points of the ground state in VASP, in PBEsol, then r²SCAN, then HSE06, 3 runs (211 to 212 atoms): 1,857 to 4,227 s each on 32 vCPUs (AMD EPYC, Intel Xeon).", "single points with a core hole in VASP, in PBEsol, then r²SCAN, then HSE06, 9 runs (211 to 212 atoms): 1,260 to 3,085 s each on 32 vCPUs (AMD EPYC, Intel Xeon).", "single points with a core hole in VASP, in PBEsol, then r²SCAN (211 atoms): 738 s on 32 vCPUs (Intel Xeon)."]}